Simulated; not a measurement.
{"formula": "RbGe3NbO9", "space_group": "P-6c2", "property": "electric field gradients and quadrupole couplings", "method": {"name": "r²SCAN", "program": "dft", "known_error": "In our tests on 74 crystals, 83 quadrupole couplings of various elements lay typically 10% from the measured ones, and within 25% four times in five, though small ones can be far off."}, "notes": ["The gradients are for atoms at rest. Vzz is the tensor's principal value of largest size. A coupling is the size of eQVzz/h, for the isotope's tabulated quadrupole moment Q (Stone, IAEA, INDC(NDS)-0833, 2021). A site's number counts its element's sites in the structure's order.", "The remaining notes are on the crystal's structure and ground state.", "In a wide-gap oxide of Ti, V, Nb, Ta, Mo or W, the gap in r²SCAN is typically 0 to 15% below the measured edge of absorption, by our tests."], "structure": {"cell": {"a": 7.072, "c": 10.218}, "sites": [["Rb", "2a", 0, 0, 0], ["Ge", "6k", 0.4539, 0.0442, 0.25], ["Nb", "2c", "1/3", "2/3", 0], ["O", "6k", 0.4031, 0.2641, 0.25], ["O", "12l", 0.1059, 0.4359, 0.1105]], "relaxed_in": "r²SCAN", "starting_structure": "a measured one from the Crystallography Open Database"}, "values": {"sites": {"Rb": {"Vzz_1e21_V_per_m2": 4.43, "asymmetry": 0.0, "isotope": "87Rb", "quadrupole_coupling_size_MHz": 14.3, "highest_NQR_line_MHz": 7.14}, "Ge": {"Vzz_1e21_V_per_m2": 5.13, "asymmetry": 0.38, "isotope": "73Ge", "quadrupole_coupling_size_MHz": 24.3, "highest_NQR_line_MHz": 4.01}, "Nb": {"Vzz_1e21_V_per_m2": -2.84, "asymmetry": 0.0, "Vzz_axis": "along c", "isotope": "93Nb", "quadrupole_coupling_size_MHz": 22.0, "highest_NQR_line_MHz": 3.67}, "O1": {"Vzz_1e21_V_per_m2": 11.7, "asymmetry": 0.6, "isotope": "17O", "quadrupole_coupling_size_MHz": 7.23, "highest_NQR_line_MHz": 2.05}, "O2": {"Vzz_1e21_V_per_m2": 9.28, "asymmetry": 0.14, "isotope": "17O", "quadrupole_coupling_size_MHz": 5.74, "highest_NQR_line_MHz": 1.72}}}, "ground_state": {"method": "r²SCAN", "program": "dft", "energy_above_hull_meV_per_atom": 10, "magnetic_order": "none"}, "notes_on_the_results": {"notes": ["By Löwdin's projections, Nb's d orbitals hold 2.93 electrons, and dxy + dx²−y² − (dxz + dyz)/2 − dz² is −0.04, with z along the axis of Vzz. These counts move charge from anions to cations, so they compare only between sites with like neighbours, and to about 0.03 electron. A positive imbalance makes Vzz more positive, but uneven p orbitals, which aren't counted, often outweigh it."]}, "run_times": {"this_property": ["r²SCAN single point with electric field gradients (28 atoms, 108 k-points): 27 s on 4 vCPUs (AMD EPYC).", "r²SCAN single point (28 atoms, 108 k-points): 45 s on 4 vCPUs (AMD EPYC).", "Together these used 4.8 vCPU-minutes."]}}